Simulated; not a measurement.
{"property": "migration barrier, by several methods", "host": "HfSiO4", "host_structure": "zircon-type", "defect": "interstitial Cu", "charge": 1, "unpaired_electrons": 0, "definition": "The highest point of the lowest path that was found on which the guest can travel without end in at least one direction, counted from the defect's lowest form (a form is a relaxed local minimum), at a fixed charge and spin. As for diffusion in equilibrium, the path needn't pass through that form, though a guest that starts there has to get out of it first. The guest may take a host atom's site while that atom stays beside it (within 3.3 Å for the lowest form, unless the path has a lower one, and about 4.7 Å on the way, or 0.3 Å more in the larger cell). It leaves out the energy to form the defect, and any trapping at others. That path is r²SCAN's, for travel along [0 0 1]. A rough first look in r²SCAN tried the charges +2, +1 and 0. This one was taken as the lowest of those over part of the gap. It needn't be the stable one at a given Fermi level.", "in_every_method": "The structures are r²SCAN's, in fixed supercells on the host's r²SCAN lattice, and the other methods' values are at those. A method shares the doubts of those that it builds on. There is no zero-point, thermal or spin–orbit term, and the two functionals have no added dispersion term. The values are for supercells with no spin polarisation, and a state with opposite moments on two parts of the defect can be lower. A charged cell has a uniform background, and no correction, which would nearly cancel in a barrier.", "check_against_measurements": "The only measured barriers of interstitials in oxides were of H, Li and He in TiO₂, SnO₂ and In₂O₃. The methods agreed far better with each other than with those. The search can miss a lower form or path, which no later method would mend, and a measured barrier can include trapping or be along a harder direction.", "methods": [{"method": "r²SCAN", "program": "dft", "how": "Plane-wave PAW DFT, on the host's r²SCAN lattice, with the supercell fixed and all atoms free. Forms were relaxed from many starts and joined by climbing-image elastic bands, in r²SCAN at 420 eV, in 96 sites with one mean-value k-point. The search then went on from its low forms and hops in 324 sites with the Γ point. In all it took 51 relaxations and 34 bands in r²SCAN. r²SCAN's barrier is from single points on the deciding structures, at 520 eV with one mean-value k-point. Those runs were made earlier, and aren't among the times below.", "known_error": "It missed 5 measured barriers in oxides by 0.42 eV on average (at worst 1.16 too low).", "barrier_eV": 0.04}, {"method": "HSE06", "program": "dft", "how": "r²SCAN's value, plus the change from r²SCAN to HSE06 in self-consistent single points, in 96 sites at 520 eV with one mean-value k-point.", "known_error": "It missed 5 measured barriers in oxides by 0.44 eV on average (at worst 1.17 too low).", "barrier_eV": 0.05}, {"method": "RPA+ on r²SCAN's orbitals", "program": "dft", "how": "r²SCAN's value, plus the change from r²SCAN to exact exchange with random-phase correlation and a local short-range correction, evaluated once on r²SCAN's orbitals. That is for the whole cell of 96 sites at 500 eV, without the cores' correlation, at the one k-point (½, ½, 0).", "known_error": "It missed 5 measured barriers in oxides by 0.47 eV on average (at worst 1.16 too low). Another k-point moved its change by up to 0.24 eV in a test with a small gap, and by 0.03 or less in four others.", "barrier_eV": 0.05, "each_run_with_its_scf": ["35.2 minutes on 32 vCPUs, with 29 GiB", "29.6 minutes on 32 vCPUs, with 29 GiB"]}, {"method": "RPA+ on HSE06's orbitals", "program": "dft", "how": "HSE06's value, plus the change from HSE06 to exact exchange with random-phase correlation and a local short-range correction, evaluated once on HSE06's orbitals. That is for the whole cell of 96 sites at 500 eV, without the cores' correlation, at the one k-point (½, ½, 0).", "known_error": "It missed 5 measured barriers in oxides by 0.47 eV on average (at worst 1.16 too low). Other k-points moved its change by up to 0.05 eV in five hops in Si and Ge.", "barrier_eV": 0.05, "each_run_with_its_scf": ["40.7 minutes on 32 vCPUs, with 43 GiB", "41.5 minutes on 32 vCPUs, with 42 GiB"]}, {"method": "CCSD(T) embedded in RPA+", "program": "dft", "how": "The value in RPA+ on HSE06's orbitals, plus the change when coupled cluster with singles, doubles and perturbative triples replaces it for 58 electrons on and around 1 Cu and 5 O, in the same cell and at the same k-point. It keeps about 8 to 11 virtual natural orbitals for each occupied one, with an MP2 correction for more. The rest of the crystal stays in RPA+.", "known_error": "It missed 5 measured barriers in oxides by 0.46 eV on average (at worst 1.13 too low). A larger region or more virtual orbitals moved it by up to 0.03 eV in five simple closed-shell hops.", "barrier_eV": 0.06, "each_run_with_its_scf_and_rpa": ["80.0 minutes on 32 vCPUs, with 42 GiB", "90.2 minutes on 32 vCPUs, with 42 GiB"]}], "warnings_in_those_runs": {"correlation_precision": "With these settings, the correlated method runs partly below double precision."}, "structures": {"about": "r²SCAN's places in the smaller cell, in Å, of the atoms near the change, at the minimum and then at the saddle, where like atoms are paired by nearness. The saddle needn't lie beside the minimum, so the arrows needn't show a single hop, and an atom's periodic image may be nearer to the guest than the place that is shown. A star marks CCSD(T)'s region.", "unit_cell_ang": [[6.582, 0.0, 0.0], [0.0, 6.582, 0.0], [0.0, 0.0, 5.971]], "supercell_ang": [[-6.582, 6.582, 5.971], [6.582, -6.582, 5.971], [6.582, 6.582, -5.971]], "atoms": ["Cu* 0.00 0.00 0.00 → 0.00 -0.06 0.74", "O* -0.36 -1.85 0.45 → -0.40 -1.90 0.44", "O* -0.42 1.70 1.04 → -0.40 1.78 1.03", "O* 1.85 0.36 -0.47 → 1.75 0.36 -0.43", "O* -1.70 0.42 -1.05 → -1.61 0.39 -1.06", "O* 1.72 -0.49 1.88 → 1.75 -0.48 1.90", "Si -1.70 1.70 -0.01 → -1.67 1.66 -0.03", "O -1.58 -0.48 2.52 → -1.61 -0.51 2.54", "Si -1.62 -1.74 1.50 → -1.67 -1.78 1.51", "Hf 1.82 -1.82 -0.01 → 1.81 -1.80 -0.04", "O 0.49 -1.72 -1.90 → 0.50 -1.70 -1.89", "Hf 1.76 1.63 1.52 → 1.81 1.68 1.52", "Si 1.74 1.62 -1.52 → 1.72 1.59 -1.50", "Hf -1.63 -1.76 -1.54 → -1.61 -1.73 -1.53", "O 0.48 1.57 -2.54 → 0.48 1.59 -2.55", "O 0.49 1.58 3.37 → 0.50 1.58 3.37", "Hf -1.60 1.60 3.00 → -1.61 1.61 3.00", "Si 1.71 -1.70 2.97 → 1.72 -1.71 2.98", "O -2.85 1.65 1.10 → -2.82 1.61 1.08", "O -2.80 -1.72 0.39 → -2.82 -1.73 0.39"]}, "run_times": ["r²SCAN single point, in the DFT code, 2 runs (97 atoms): 13 to 14 s each on 16 vCPUs (AMD EPYC).", "HSE06 single point, in the DFT code, 2 runs (97 atoms): 64 to 68 s each on 16 vCPUs (AMD EPYC).", "RPA+ single point on r²SCAN's orbitals, in the DFT code, 2 runs (97 atoms): 1,776 to 2,111 s each on 32 vCPUs (AMD EPYC).", "RPA+ single point on HSE06's orbitals, in the DFT code, 2 runs (97 atoms): 2,444 to 2,490 s each on 32 vCPUs (AMD EPYC).", "CCSD(T) within RPA+ single point on HSE06's orbitals, in the DFT code, 2 runs (97 atoms): 4,799 to 5,412 s each on 32 vCPUs (AMD EPYC)."]}